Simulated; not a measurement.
{"formula": "LiAgSnCl6", "space_group": "P-31c", "property": "electric field gradients and quadrupole couplings", "method": {"name": "r²SCAN", "program": "dft", "known_error": "In our tests on 74 crystals, 83 quadrupole couplings of various elements lay typically 10% from the measured ones, and within 25% four times in five, though small ones can be far off."}, "notes": ["The gradients are for atoms at rest. Vzz is the tensor's principal value of largest size. A coupling is the size of eQVzz/h, for the isotope's tabulated quadrupole moment Q (Stone, IAEA, INDC(NDS)-0833, 2021).", "Spin–orbit coupling is left out, which can move the gradients at and beside Sn. In our tests it moved some heavy elements' by next to nothing, and Bi's in Bi₂Se₃ by over half.", "The remaining notes are on the crystal's structure and ground state.", "r²SCAN puts Cu's and Ag's filled d levels too high, so such a compound's gap is typically 1 to 2 eV too narrow, and can close."], "values": {"sites": {"Li": {"Vzz_1e21_V_per_m2": 0.0}, "Ag": {"Vzz_1e21_V_per_m2": -1.43, "asymmetry": 0.0}, "Sn": {"Vzz_1e21_V_per_m2": 0.45, "asymmetry": 0.0}, "Cl": {"Vzz_1e21_V_per_m2": 17.5, "asymmetry": 0.43, "Vzz_axis": "towards a neighbouring Sn", "isotope": "35Cl", "quadrupole_coupling_size_MHz": 34.6, "highest_NQR_line_MHz": 17.8}}}, "structure": {"cell": {"a": 6.399, "c": 11.936}, "sites": [["Li", "2c", "1/3", "2/3", 0.25], ["Ag", "2b", 0, 0, 0], ["Sn", "2d", "2/3", "1/3", 0.25], ["Cl", "12i", 0.0112, 0.359, 0.6321]], "relaxed_in": "r²SCAN", "starting_structure": "a calculated one from the Alexandria database"}, "ground_state": {"method": "r²SCAN", "program": "dft", "energy_above_hull_meV_per_atom": 8, "magnetic_order": "none"}, "notes_on_the_results": {"notes": ["By Löwdin's projections, Cl's p orbital along the axis of Vzz holds 1.62 electrons, and the two across it 1.93 each on average. These counts move charge from anions to cations, so they compare only between sites with like neighbours, and to about 0.03 electron. In our tests such counts followed large changes of a gradient, but not always those of about 10%.", "At Li, Vzz is under 0.005 in size, and is counted as zero."]}, "run_times": {"this_property": ["r²SCAN single point with electric field gradients (18 atoms, 144 k-points): 23 s on 4 vCPUs (Intel Xeon).", "r²SCAN single point (18 atoms, 144 k-points): 40 s on 4 vCPUs (Intel Xeon).", "Together these used 4.2 vCPU-minutes."]}}